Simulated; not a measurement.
{"material": "amorphous Hf₂Si₂O₅N₂", "defect": "Ni in place of Si", "method": "These results are calculated by density functional theory, in the hybrid HSE06 unless a key names another functional. The film is modelled by 6 periodic cells, with no surface, which were chosen from 12 for a low energy, a wide gap and few dangling bonds. First the learned potential PET-MAD-S 1.6 quenched them from the melt at about 70 K/ps, with springs to keep hot anions from pairing. r²SCAN then aged each by keeping whichever of over 100 local disturbances lowered it, and r²SCAN+rVV10 relaxed it to zero stress. Plain r²SCAN then relaxed its atoms once more. Each site is a random Si atom of a cell. The film only relaxes about the defect, and isn't melted or annealed with it, so an impurity that was there during growth may be bonded otherwise. Our plane-wave PAW DFT code relaxed each charge at fixed volume and spin, first in r²SCAN (500 eV) from distorted starts and from the neighbouring charges' structures, and then in HSE06 (450 eV) from the best of those, and at some sites also from the bond that two holes make in the cell with nothing added, at Γ. Spin–orbit coupling and zero-point motion are left out. Charged cells have Kumagai and Oba's correction, and vertical levels that of Gake et al., both in our own code, with the film's dielectric constants from perturbation theory in r²SCAN, at Γ in one to three of its cells. A carrier that is trapped away from the defect gets a point charge of its own, even in a neutral cell. Where such a neutral has one pair and no spin, the defect's point charge is shifted by the dipole of the ions' moves. With a distant carrier the correction is rough, and can be off by more than the error stated below.", "known_error": "In our tests, mostly on vacancies, H and main-group guests in oxides and nitrides, a site's thermodynamic level in HSE06 moved by 0.05 eV in VASP at the same structures (root mean square), by 0.2 in a cell four times as large, and by 0.2 with 60% more starts, which moved a mean of six sites by 0.1. Most hardly moved, and a few by 1 eV or more. Those starts moved HSE06's vertical levels by 0.4 eV, and formation energies in both HSE06 and r²SCAN by 0.2, apart from two sites in Si₃N₄. Where we compared them, HSE06's gaps of such cells lay from about 1.5 eV under measured ones (SiO₂ and AlN) to about 1 over (Nb₂O₅), so whether a level near an edge is in a real film's gap isn't settled.", "check_against_measurements": "We found no measured level of an identified defect in an amorphous nitride. In HSE06, eleven vertical levels in amorphous oxides were 0.9 eV from measured absorption, photoemission and detrapping energies (root mean square), which misses our bar of 0.6, though an absorption also has the attraction that these leave out. The error in a change was 1.2 eV, against 2.1 for predicting none. HSE06's thermodynamic levels in two silicate glasses failed against redox potentials in melts: under 80% of pairs were in order, and changes were worse than predicting none. A melt compensates each charge and these cells don't, and the errors follow the defect's charge, by about 1 eV for each unit.", "definitions": "A level is the Fermi level at which two relaxed charges are equal in energy, whatever barrier lies between them. A vertical level keeps the atoms of its first charge, and has no attraction between electron and hole. Each method's edges are its own highest filled and lowest empty levels of the same cell with nothing added. They can be tail states, and they and the film's own traps can lie on the miscoordinated atoms that a fast quench leaves. U is the level at which a charge gains an electron less that at which it loses one. It is given only at sites where every carrier is on or beside the defect, and the spin on the Ni changes in both steps with no bond between anions made or broken, so its mean needn't be the difference of the mean levels. A carrier counts as spread if under about half of it lies in a sphere of 15 atoms' volume. So small a cell can't hold a shallow, hydrogen-like state. A state with no unpaired electron is spin-restricted. Some vertical levels' final states were also tried with two unpaired electrons, of parallel or opposed spins, and the lowest that is on or beside the defect counts. Each method has its own state of each charge, which is the lowest that it found before any correction, except that one with a spread carrier has to be 0.7 eV lower to count, and one with a carrier trapped elsewhere 0.5 eV. Charges that weren't tried can be lower, as the film itself can trap further carriers. A bond is any contact within 0.45 Å of the covalent radii's sum that no third atom bridges at over 80°. But two cations, or two anions, that have two N or O neighbours in common count as bonded only if they share a filled orbital near the gap. Formation energies have the Fermi level at the method's own valence edge, and exchange atoms with fcc Ni and Si. They leave out what the glass itself gained, where undoing the defect shows a gain. If the Ni held all the change, its formal valence would be the charge plus 4. An atom's spin or share is that in its Voronoi cell. Where a state lists contacts between the film's cations, two that have an N or O neighbour in common appear only if they share a filled orbital near the gap. A real bond can be missing from that list.", "charges_tried": ["+1", "0", "−1", "−2", "−3"], "site": "2 of 6", "place_angstrom": [7.65, 4.93, 0.45], "bonds_of_the_Si_that_was_there_in_r2scan": "O at 1.63, N at 1.71, N at 1.73, N at 1.75 Å", "the_host_cells_atoms_by_number_of_bonds_in_r2scan": {"Hf": {"5": 5, "6": 8, "7": 7}, "N": {"3": 13, "4": 7}, "O": {"2": 19, "3": 27, "4": 4}, "Si": {"4": 20}}, "structure_before_relaxing_made_from_the_r2scan_host": {"lattice_angstrom": [[11.455, 0.449, -0.121], [0.453, 11.034, -0.232], [-0.119, -0.224, 11.105]], "positions_angstrom": {"Hf1": [3.42, 9.98, 8.93], "Hf2": [8.61, 2.33, 2.65], "Hf3": [7.91, 3.06, 6.14], "Hf4": [0.25, 1.92, 4.17], "Hf5": [-0.2, 7.0, 1.95], "Hf6": [10.84, 3.93, 0.81], "Hf7": [9.55, 0.52, 7.88], "Hf8": [0.76, 9.98, 2.59], "Hf9": [3.11, 8.39, 0.63], "Hf10": [9.37, 10.28, 3.95], "Hf11": [5.69, 11.09, 10.83], "Hf12": [2.98, 0.39, 5.94], "Hf13": [1.41, 6.32, 4.52], "Hf14": [5.5, 1.24, 3.21], "Hf15": [6.29, 0.53, 7.94], "Hf16": [3.27, 5.1, 10.76], "Hf17": [2.29, 0.94, 0.86], "Hf18": [9.76, 4.88, 4.41], "Hf19": [0.36, 7.86, 10.0], "Hf20": [6.05, 4.34, 3.21], "N21": [8.46, 10.96, 8.68], "N22": [3.08, 7.4, 5.21], "N23": [2.16, 9.98, 4.39], "N24": [2.19, 0.65, 9.81], "N25": [6.29, 5.25, 1.44], "N26": [8.78, 5.88, 8.66], "N27": [7.44, 10.06, -0.13], "N28": [10.71, 1.06, 9.57], "N29": [4.09, 0.1, 4.29], "N30": [2.78, 10.25, 1.85], "N31": [2.93, 9.82, 6.92], "N32": [2.13, 4.4, 4.07], "N33": [8.01, 3.86, 4.06], "N34": [10.63, 3.36, 5.56], "N35": [4.58, 7.02, 0.16], "N36": [9.26, 3.08, 7.87], "N37": [-0.98, 0.41, 3.71], "N38": [7.49, 3.8, 10.07], "N39": [7.73, 6.61, -0.03], "N40": [6.3, 3.1, 7.65], "O41": [0.54, 2.04, 8.01], "O42": [11.2, 4.92, 7.79], "O43": [0.82, 2.33, 11.0], "O44": [6.53, 8.11, 1.75], "O45": [3.91, 3.89, 6.26], "O46": [6.66, 2.59, 2.12], "O47": [4.42, 1.39, 6.95], "O48": [11.1, 9.52, 8.19], "O49": [9.49, 1.88, 0.83], "O50": [5.96, 2.63, 5.14], "O51": [1.79, 2.24, 2.57], "O52": [4.78, 4.09, 9.86], "O53": [4.21, 9.72, 10.9], "O54": [8.69, 5.34, 6.08], "O55": [2.98, 4.32, 1.33], "O56": [10.85, 6.48, 3.82], "O57": [11.58, 5.56, 1.39], "O58": [7.63, 0.85, 3.7], "O59": [8.05, 1.13, 6.52], "O60": [10.55, 3.53, 2.95], "O61": [0.82, 8.05, 5.99], "O62": [8.17, 8.98, 4.8], "O63": [8.71, 8.35, 9.28], "O64": [10.08, 4.25, 10.18], "O65": [1.64, 4.99, 6.46], "O66": [6.53, 10.06, 6.5], "O67": [4.14, 8.42, 3.0], "O68": [2.09, 8.86, 9.95], "O69": [10.26, 7.17, 10.86], "O70": [8.84, 4.33, 1.4], "O71": [5.84, 1.65, 9.82], "O72": [10.96, 9.1, 3.27], "O73": [1.96, 2.2, 5.59], "O74": [1.64, 7.04, 2.75], "O75": [5.02, 5.92, 3.86], "O76": [0.81, 6.73, 8.41], "O77": [0.7, 11.24, 0.86], "O78": [10.0, 7.54, 6.67], "O79": [10.16, 10.33, -0.39], "O80": [4.31, 3.11, 3.25], "O81": [2.22, 4.58, 9.08], "O82": [7.4, 7.52, 6.89], "O83": [6.23, 10.66, 1.88], "O84": [4.2, 1.37, 1.28], "O85": [5.68, 8.14, 5.05], "O86": [5.38, 10.52, 8.83], "O87": [10.32, 10.22, 5.98], "O88": [8.74, 9.53, 2.18], "O89": [1.95, 6.81, -0.15], "O90": [0.68, 8.61, 1.0], "Si91": [4.51, 7.39, 4.28], "Si92": [2.3, 8.82, 5.71], "Si93": [6.16, 6.86, 0.78], "Si94": [6.97, 8.68, 5.82], "Si95": [10.39, 0.79, 0.0], "Si96": [8.6, 9.83, 9.92], "Si97": [8.82, 6.91, 10.03], "Si98": [7.32, 9.5, 1.47], "Si99": [8.88, 4.2, 9.13], "Si100": [0.72, 1.46, 9.56], "Si101": [10.81, 3.46, 7.26], "Si102": [5.08, 2.83, 6.51], "Si103": [8.71, 6.62, 7.13], "Si104": [3.57, 9.97, 3.29], "Si105": [2.44, 3.81, 5.62], "Si106": [1.17, 5.21, 8.08], "Si107": [10.91, 8.87, 6.72], "Si108": [6.04, 3.24, 9.4], "Si109": [2.82, 3.57, 2.73], "Ni110": [7.65, 4.93, 0.45]}}, "gap_in_hse06_ev": 4.17, "gap_in_r2scan_ev": 3.25, "levels": [{"charges": "+1/0", "above_valence_edge_in_hse06_ev": 1.53, "below_conduction_edge_in_hse06_ev": 2.65, "above_valence_edge_in_r2scan_ev": 0.4}, {"charges": "0/−1", "above_valence_edge_in_hse06_ev": 1.36, "below_conduction_edge_in_hse06_ev": 2.81, "above_valence_edge_in_r2scan_ev": 0.97, "notes_on_hse06": ["Here the spin changes on the atoms beside the Ni, and hardly on the Ni itself."]}, {"charges": "−1/−2", "above_valence_edge_in_hse06_ev": 1.92, "below_conduction_edge_in_hse06_ev": 2.25, "above_valence_edge_in_r2scan_ev": 1.64}, {"charges": "−2/−3", "above_valence_edge_in_hse06_ev": 3.98, "below_conduction_edge_in_hse06_ev": 0.2, "above_valence_edge_in_r2scan_ev": 3.13}, {"charges": "+1/−1", "above_valence_edge_in_hse06_ev": 1.44, "below_conduction_edge_in_hse06_ev": 2.73, "above_valence_edge_in_r2scan_ev": 0.68}], "vertical_levels": [{"from_charge": "+1", "to_charge": "0", "above_valence_edge_in_hse06_ev": 2.04, "below_conduction_edge_in_hse06_ev": 2.13}, {"from_charge": "0", "to_charge": "+1", "above_valence_edge_in_hse06_ev": -0.09, "below_conduction_edge_in_hse06_ev": 4.27, "notes_on_hse06": ["Here it lies within the valence band."]}, {"from_charge": "0", "to_charge": "−1", "above_valence_edge_in_hse06_ev": 2.36, "below_conduction_edge_in_hse06_ev": 1.81}, {"from_charge": "−1", "to_charge": "0", "above_valence_edge_in_hse06_ev": 0.5, "below_conduction_edge_in_hse06_ev": 3.67}, {"from_charge": "−1", "to_charge": "−2", "above_valence_edge_in_hse06_ev": 3.24, "below_conduction_edge_in_hse06_ev": 0.94}, {"from_charge": "−2", "to_charge": "−1", "above_valence_edge_in_hse06_ev": 0.95, "below_conduction_edge_in_hse06_ev": 3.22}, {"from_charge": "−3", "to_charge": "−2", "above_valence_edge_in_hse06_ev": 2.57, "below_conduction_edge_in_hse06_ev": 1.61}], "u_by_charge_in_hse06_ev": {"−2": 2.06}, "states_in_hse06": [{"charge": "+1", "unpaired_electrons": 3, "carriers": "on or beside the defect", "lowest_of_the_charges_tried_at_fermi_levels": "below 1.44 eV", "formation_energy_in_r2scan_ev": 5.8, "correction_included_in_hse06_ev": 0.27, "bonds_of_the_added_Ni": "N at 1.88, O at 2.00, N at 2.02, O at 2.13, N at 2.17 Å", "new_bonds_between_anions": ["N38–N39 at 1.48 Å"], "atoms_with_most_spin": [{"atom": "Ni110", "spin": 1.63}, {"atom": "N25", "spin": 0.84, "from_the_added_atom_angstrom": 1.9, "bonds": "Si at 1.75, Ni at 1.88, Hf at 2.10 Å"}, {"atom": "N39", "spin": 0.16, "from_the_added_atom_angstrom": 2.0, "bonds": "N at 1.48, Si at 1.82, Si at 1.84, Ni at 2.02 Å"}, {"atom": "N38", "spin": 0.12, "from_the_added_atom_angstrom": 2.2, "bonds": "N at 1.48, Si at 1.76, Si at 1.79, Ni at 2.17 Å"}], "other_minima": [{"uncorrected_energy_over_this_in_hse06_ev": 0.7, "unpaired_electrons": 3}, {"uncorrected_energy_over_this_in_hse06_ev": 0.81, "unpaired_electrons": 1}, {"uncorrected_energy_over_this_in_hse06_ev": 0.82, "unpaired_electrons": 5}, {"uncorrected_energy_over_this_in_hse06_ev": 1.05, "unpaired_electrons": 3}, {"uncorrected_energy_over_this_in_hse06_ev": 1.22, "unpaired_electrons": 1}], "unpaired_electrons_tried_in_either_method": [1, 3, 5], "starts": {"HSE06": 12, "r²SCAN": 31}, "largest_force_ev_per_angstrom": 0.018, "relaxed_positions_of_atoms_that_moved_over_0.15_angstrom": {"Hf2": [8.64, 2.11, 2.76], "Hf3": [7.99, 3.21, 6.12], "Hf5": [-0.94, 7.01, 2.06], "Hf6": [11.21, 4.08, 0.8], "Hf9": [2.81, 7.95, 0.96], "Hf10": [9.37, 10.14, 4.01], "Hf11": [5.79, 11.39, 10.68], "Hf13": [1.54, 6.31, 4.29], "Hf14": [5.52, 1.01, 3.16], "Hf15": [6.36, 0.66, 7.85], "Hf16": [3.07, 4.94, 10.64], "Hf17": [2.46, 0.56, 0.88], "Hf18": [9.63, 5.08, 4.09], "Hf20": [6.05, 4.16, 3.3], "N25": [6.41, 5.27, 1.55], "N26": [9.06, 6.05, 8.59], "N27": [7.5, 10.5, 0.11], "N30": [2.78, 9.95, 1.87], "N32": [2.09, 4.31, 3.94], "N33": [8.04, 3.73, 3.99], "N34": [10.47, 3.36, 5.51], "N35": [4.37, 6.78, 0.2], "N36": [9.24, 3.25, 7.97], "N38": [7.31, 4.55, 9.87], "N39": [7.31, 6.15, -0.71], "N40": [6.26, 3.28, 7.57], "O41": [0.36, 1.8, 7.85], "O42": [11.33, 4.78, 7.87], "O43": [0.76, 2.77, 10.53], "O44": [6.77, 7.96, 0.97], "O46": [6.71, 2.45, 2.15], "O51": [1.78, 2.09, 2.47], "O53": [4.23, 10.07, 10.88], "O54": [8.66, 5.43, 5.95], "O55": [2.85, 4.11, 1.22], "O56": [11.01, 6.56, 3.9], "O57": [11.57, 5.82, 1.33], "O58": [7.65, 0.64, 3.71], "O59": [8.11, 1.27, 6.6], "O60": [10.52, 3.58, 2.79], "O63": [8.23, 8.48, 9.47], "O64": [9.65, 4.34, 10.66], "O65": [1.53, 5.01, 6.29], "O67": [4.36, 8.35, 3.14], "O68": [2.08, 8.82, 10.11], "O69": [9.85, 7.24, 10.93], "O70": [9.06, 5.99, 2.33], "O71": [6.15, 1.93, 9.79], "O74": [2.02, 7.09, 2.61], "O75": [5.17, 5.84, 3.99], "O78": [10.06, 7.57, 6.53], "O81": [2.38, 4.7, 8.77], "O82": [7.51, 7.6, 7.01], "O83": [6.25, 10.21, 2.29], "O84": [4.34, 1.28, 1.37], "O85": [5.66, 8.06, 5.34], "O86": [5.37, 10.79, 8.78], "O88": [8.79, 9.14, 2.15], "O89": [1.77, 6.64, -0.25], "O90": [0.48, 8.45, 1.07], "Si91": [4.6, 7.3, 4.43], "Si93": [6.0, 6.61, 0.49], "Si96": [8.53, 9.98, 10.01], "Si97": [8.59, 6.99, 9.92], "Si99": [8.95, 4.43, 9.16], "Si103": [8.81, 6.66, 7.02], "Si104": [3.62, 9.82, 3.35], "Si106": [1.18, 5.27, 7.93], "Si108": [6.03, 3.5, 9.29], "Si109": [2.82, 3.41, 2.66], "Ni110": [8.12, 5.09, 0.8]}}, {"charge": "0", "unpaired_electrons": 2, "carriers": "on or beside the defect", "formation_energy_in_r2scan_ev": 6.2, "bonds_of_the_added_Ni": "N at 1.80, N at 1.89, O at 1.96, O at 1.99, N at 2.05 Å", "atoms_with_most_spin": [{"atom": "Ni110", "spin": 0.81}, {"atom": "N25", "spin": 0.79, "from_the_added_atom_angstrom": 1.8, "bonds": "Si at 1.78, Ni at 1.80, Hf at 2.20 Å"}, {"atom": "N39", "spin": 0.24, "from_the_added_atom_angstrom": 2.1, "bonds": "Si at 1.65, Si at 1.70, Ni at 2.05 Å"}], "other_minima": [{"uncorrected_energy_over_this_in_hse06_ev": 0.07, "unpaired_electrons": 4}, {"uncorrected_energy_over_this_in_hse06_ev": 0.1, "unpaired_electrons": 2}], "unpaired_electrons_tried_in_either_method": [0, 2, 4], "starts": {"HSE06": 4, "r²SCAN": 23}, "largest_force_ev_per_angstrom": 0.038, "relaxed_positions_of_atoms_that_moved_over_0.15_angstrom": {"Hf1": [3.25, 10.01, 8.85], "Hf2": [8.59, 2.11, 2.84], "Hf3": [7.97, 3.23, 6.22], "Hf4": [0.17, 1.77, 4.3], "Hf5": [-0.41, 6.87, 1.98], "Hf6": [10.97, 4.16, 1.03], "Hf8": [0.66, 9.81, 2.47], "Hf9": [3.28, 8.28, 0.49], "Hf10": [9.26, 10.14, 3.89], "Hf11": [5.66, 10.93, 10.65], "Hf12": [3.11, 0.41, 5.79], "Hf14": [5.42, 1.08, 2.92], "Hf18": [9.76, 4.93, 4.19], "Hf20": [6.1, 4.21, 3.34], "N21": [8.46, 10.84, 8.55], "N24": [2.0, 0.62, 9.9], "N25": [6.7, 5.29, 1.51], "N27": [7.32, 9.76, -0.4], "N28": [10.53, 1.14, 9.66], "N29": [4.08, 0.01, 4.08], "N30": [2.71, 10.13, 1.66], "N31": [2.93, 9.91, 6.79], "N33": [8.08, 3.72, 4.03], "N35": [4.68, 6.75, 0.1], "N36": [9.22, 3.23, 7.97], "N37": [-1.15, 0.35, 3.71], "N38": [7.37, 3.98, 10.11], "N39": [7.81, 6.89, -0.08], "N40": [6.26, 3.02, 7.83], "O41": [0.4, 1.9, 8.0], "O42": [11.28, 4.83, 7.98], "O43": [0.67, 2.46, 10.97], "O44": [6.38, 8.05, 1.69], "O45": [3.75, 3.9, 6.54], "O47": [4.66, 1.46, 6.54], "O48": [11.23, 9.67, 8.1], "O49": [9.5, 2.31, 0.98], "O50": [6.03, 3.45, 5.37], "O52": [4.65, 3.73, 10.07], "O53": [4.31, 9.43, 10.57], "O55": [3.14, 4.18, 1.39], "O56": [10.96, 6.51, 3.97], "O57": [12.06, 5.61, 1.54], "O58": [7.43, 0.67, 3.67], "O60": [10.68, 3.47, 3.0], "O63": [9.39, 8.48, 9.53], "O64": [9.68, 4.4, 10.59], "O69": [10.44, 6.83, 10.87], "O70": [9.47, 5.49, 2.03], "O71": [6.11, 1.51, 9.95], "O72": [10.8, 9.04, 3.25], "O74": [1.48, 7.38, 2.77], "O77": [0.56, 11.35, 0.95], "O79": [9.69, 10.85, -0.05], "O80": [4.37, 2.95, 3.33], "O83": [6.25, 10.55, 1.59], "O84": [4.15, 1.21, 1.15], "O86": [5.15, 10.79, 8.64], "O88": [8.63, 9.39, 2.09], "O90": [0.24, 8.6, 0.89], "Si93": [6.29, 6.79, 0.65], "Si95": [10.22, 1.08, 0.15], "Si97": [9.0, 6.95, 10.06], "Si98": [7.29, 9.31, 1.26], "Si99": [8.76, 4.32, 9.2], "Si100": [0.56, 1.47, 9.61], "Si102": [5.09, 3.04, 6.63], "Si104": [3.49, 9.9, 3.15], "Si108": [6.05, 3.13, 9.58], "Ni110": [8.21, 4.99, 0.57]}}, {"charge": "−1", "unpaired_electrons": 1, "carriers": "on or beside the defect", "lowest_of_the_charges_tried_at_fermi_levels": "above 1.44 eV and below 1.92 eV", "formation_energy_in_r2scan_ev": 7.17, "correction_included_in_hse06_ev": 0.08, "bonds_of_the_added_Ni": "N at 1.84, N at 1.89, O at 2.00, N at 2.04, O at 2.07 Å", "atoms_with_most_spin": [{"atom": "Ni110", "spin": 0.88}, {"atom": "N39", "spin": 0.17, "from_the_added_atom_angstrom": 2.0, "bonds": "Si at 1.64, Si at 1.71, Ni at 2.04 Å"}], "other_minima": [{"uncorrected_energy_over_this_in_hse06_ev": 0.05, "unpaired_electrons": 1}, {"uncorrected_energy_over_this_in_hse06_ev": 0.13, "unpaired_electrons": 3}, {"uncorrected_energy_over_this_in_hse06_ev": 0.19, "unpaired_electrons": 3}], "unpaired_electrons_tried_in_either_method": [1, 3], "starts": {"HSE06": 7, "r²SCAN": 24}, "largest_force_ev_per_angstrom": 0.021, "relaxed_positions_of_atoms_that_moved_over_0.15_angstrom": {"Hf1": [3.25, 10.01, 8.86], "Hf2": [8.59, 2.1, 2.83], "Hf3": [7.97, 3.21, 6.19], "Hf4": [0.17, 1.76, 4.29], "Hf5": [-0.44, 6.85, 1.98], "Hf6": [10.96, 4.18, 1.03], "Hf8": [0.66, 9.78, 2.47], "Hf9": [3.28, 8.27, 0.5], "Hf10": [9.25, 10.14, 3.9], "Hf11": [5.66, 10.94, 10.66], "Hf12": [3.09, 0.4, 5.8], "Hf13": [1.5, 6.34, 4.39], "Hf14": [5.43, 1.1, 2.94], "Hf18": [9.77, 4.93, 4.17], "N21": [8.46, 10.83, 8.56], "N24": [2.0, 0.62, 9.9], "N25": [6.63, 5.26, 1.53], "N27": [7.31, 9.77, -0.39], "N28": [10.53, 1.14, 9.66], "N29": [4.07, 0.01, 4.09], "N30": [2.71, 10.12, 1.68], "N33": [8.1, 3.71, 4.0], "N35": [4.67, 6.78, 0.11], "N36": [9.23, 3.22, 7.96], "N37": [-1.14, 0.33, 3.71], "N38": [7.37, 3.95, 10.1], "N39": [7.8, 6.89, -0.05], "N40": [6.27, 3.02, 7.8], "O41": [0.41, 1.92, 8.01], "O42": [11.27, 4.85, 7.94], "O43": [0.67, 2.46, 10.98], "O44": [6.34, 8.07, 1.69], "O45": [3.78, 3.89, 6.49], "O47": [4.63, 1.44, 6.58], "O48": [11.22, 9.66, 8.11], "O49": [9.52, 2.31, 0.98], "O50": [6.04, 3.34, 5.31], "O52": [4.64, 3.74, 10.0], "O53": [4.29, 9.46, 10.6], "O55": [3.1, 4.17, 1.35], "O56": [10.98, 6.51, 4.0], "O57": [12.07, 5.63, 1.55], "O58": [7.43, 0.67, 3.71], "O60": [10.7, 3.47, 2.99], "O62": [8.15, 8.81, 4.8], "O63": [9.37, 8.48, 9.55], "O64": [9.69, 4.39, 10.57], "O69": [10.43, 6.81, 10.87], "O70": [9.51, 5.51, 2.06], "O71": [6.07, 1.52, 9.92], "O72": [10.78, 9.02, 3.25], "O74": [1.47, 7.41, 2.76], "O77": [0.56, 11.32, 0.95], "O79": [9.69, 10.85, -0.05], "O80": [4.38, 2.96, 3.26], "O83": [6.25, 10.57, 1.6], "O84": [4.15, 1.22, 1.15], "O86": [5.15, 10.75, 8.64], "O88": [8.61, 9.4, 2.09], "O90": [0.21, 8.59, 0.89], "Si93": [6.28, 6.74, 0.73], "Si95": [10.23, 1.08, 0.15], "Si97": [8.97, 6.94, 10.08], "Si98": [7.27, 9.31, 1.26], "Si99": [8.76, 4.31, 9.2], "Si100": [0.56, 1.47, 9.62], "Si102": [5.11, 3.01, 6.59], "Si104": [3.49, 9.9, 3.16], "Si108": [6.04, 3.14, 9.55], "Ni110": [8.17, 4.98, 0.56]}}, {"charge": "−2", "unpaired_electrons": 2, "carriers": "on or beside the defect", "lowest_of_the_charges_tried_at_fermi_levels": "above 1.92 eV and below 3.98 eV", "formation_energy_in_r2scan_ev": 8.81, "correction_included_in_hse06_ev": 0.38, "bonds_of_the_added_Ni": "N at 1.89, N at 1.90, N at 2.00 Å", "atoms_with_most_spin": [{"atom": "Ni110", "spin": 1.61}, {"atom": "N39", "spin": 0.11, "from_the_added_atom_angstrom": 2.0, "bonds": "Si at 1.63, Si at 1.70, Ni at 2.00 Å"}], "other_minima": [{"uncorrected_energy_over_this_in_hse06_ev": 0.06, "unpaired_electrons": 2}], "unpaired_electrons_tried_in_either_method": [0, 2], "starts": {"HSE06": 3, "r²SCAN": 32}, "largest_force_ev_per_angstrom": 0.021, "relaxed_positions_of_atoms_that_moved_over_0.15_angstrom": {"Hf2": [8.59, 2.22, 2.79], "Hf5": [-0.52, 6.85, 2.06], "Hf6": [11.14, 3.89, 0.81], "Hf9": [2.86, 8.1, 0.89], "Hf13": [1.63, 6.31, 4.37], "Hf17": [2.34, 0.72, 0.8], "Hf18": [9.61, 5.2, 4.1], "N24": [2.07, 0.5, 9.75], "N25": [6.31, 5.37, 1.55], "N28": [10.62, 1.16, 9.62], "N30": [2.68, 10.11, 1.88], "N38": [7.53, 3.7, 9.96], "N39": [7.5, 6.84, -0.24], "O41": [0.48, 1.84, 7.88], "O42": [11.36, 4.78, 7.84], "O43": [0.93, 2.44, 10.78], "O49": [9.54, 2.14, 0.9], "O53": [4.09, 9.98, 10.96], "O56": [11.17, 6.48, 4.13], "O57": [11.74, 5.54, 1.48], "O60": [10.43, 3.61, 2.85], "O63": [8.96, 8.42, 9.34], "O64": [9.91, 4.31, 10.49], "O68": [2.09, 8.73, 10.1], "O69": [10.18, 7.07, 10.96], "O70": [9.25, 6.27, 2.5], "O74": [1.75, 7.18, 2.63], "O79": [9.98, 10.57, -0.22], "O81": [2.38, 4.63, 8.94], "O82": [7.45, 7.57, 7.03], "O85": [5.79, 8.04, 5.12], "O89": [1.85, 6.65, -0.15], "O90": [0.47, 8.56, 0.99], "Si95": [10.32, 0.95, 0.07]}}, {"charge": "−3", "unpaired_electrons": 1, "carriers": "on or beside the defect", "lowest_of_the_charges_tried_at_fermi_levels": "above 3.98 eV", "formation_energy_in_r2scan_ev": 11.95, "correction_included_in_hse06_ev": 0.95, "bonds_of_the_added_Ni": "N at 1.87, N at 1.94, N at 2.05, Hf at 2.91 Å", "atoms_with_most_spin": [{"atom": "Ni110", "spin": 1.01}], "other_minima": [{"uncorrected_energy_over_this_in_hse06_ev": -0.26, "unpaired_electrons": 1, "carriers": "some trapped elsewhere in the film"}, {"uncorrected_energy_over_this_in_hse06_ev": -0.26, "unpaired_electrons": 3, "carriers": "some trapped elsewhere in the film"}], "unpaired_electrons_tried_in_either_method": [1, 3], "starts": {"HSE06": 5, "r²SCAN": 35}, "largest_force_ev_per_angstrom": 0.035, "relaxed_positions_of_atoms_that_moved_over_0.15_angstrom": {"Hf1": [3.23, 10.05, 8.96], "Hf2": [8.58, 2.23, 2.77], "Hf5": [-0.41, 6.81, 2.13], "Hf6": [10.54, 4.48, 0.81], "Hf8": [0.63, 9.83, 2.49], "Hf13": [1.58, 6.39, 4.48], "Hf17": [2.12, 1.0, 0.9], "Hf18": [9.74, 5.01, 4.18], "Hf19": [0.27, 7.71, 10.05], "N21": [8.44, 10.79, 8.63], "N22": [3.15, 7.52, 5.31], "N24": [2.0, 0.7, 9.89], "N25": [6.36, 5.43, 1.66], "N27": [7.31, 9.92, -0.24], "N28": [10.57, 1.16, 9.63], "N30": [2.66, 10.16, 1.8], "N31": [2.84, 9.95, 6.92], "N36": [9.3, 3.12, 7.73], "N38": [7.65, 3.64, 9.91], "N39": [7.55, 6.88, -0.2], "O42": [11.26, 4.95, 7.59], "O43": [0.69, 2.36, 11.17], "O44": [6.38, 8.18, 1.76], "O49": [9.49, 2.33, 0.89], "O54": [8.7, 5.45, 5.98], "O56": [11.09, 6.53, 4.18], "O57": [11.97, 5.56, 1.54], "O63": [9.33, 8.4, 9.71], "O64": [10.33, 4.07, 9.96], "O65": [1.78, 5.05, 6.43], "O68": [1.95, 8.85, 10.0], "O69": [10.27, 6.59, 11.0], "O70": [9.51, 5.83, 2.29], "O72": [10.81, 9.06, 3.33], "O74": [1.56, 7.36, 2.8], "O75": [4.91, 5.88, 3.99], "O77": [0.56, 11.29, 0.94], "O79": [9.78, 10.83, -0.06], "O82": [7.45, 7.57, 7.04], "O85": [5.81, 8.03, 5.06], "O86": [5.2, 10.61, 8.79], "O90": [0.21, 8.52, 0.94], "Si95": [10.26, 1.11, 0.12], "Si100": [0.56, 1.61, 9.67]}}]}